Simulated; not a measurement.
{"formula": "WO3", "space_group": "Cmcm", "property": "lattice thermal conductivity", "of": {"temperature_K": 300}, "method": {"name": "harmonic phonons by finite displacements in r²SCAN", "program": "Our DFT code for the forces and phonopy 4.13 for the interpolation, with our own scripts for the force constants and sums", "known_error": "In our tests of r²SCAN, 11 of 136 crystals with a measured structure had an imaginary mode, and in 7 crystals whose lowest mode was at 20i to 73i cm⁻¹, VASP's lay within 9 cm⁻¹ of it."}, "notes": ["Wavevectors q are in the reciprocal axes of the conventional cell.", "The values leave out spin–orbit coupling.", "The remaining notes are on the crystal's structure and ground state.", "The gap in r²SCAN is typically 20 to 30% too narrow, by our tests.", "With spin–orbit coupling a gap in r²SCAN is usually too narrow, so it needn't be nearer the real one than the gap without."], "structure": {"cell": {"a": 5.469, "b": 5.505, "c": 7.431}, "sites": [["W", "4c", 0, 0.0637, 0.25], ["O", "4a", 0, 0, 0], ["O", "8g", 0.2526, 0.7699, 0.25]], "relaxed_in": "r²SCAN", "starting_structure": "a calculated one from the Materials Project"}, "values": {"conductivity_W_per_m_K": null}, "ground_state": {"method": "r²SCAN", "program": "our DFT code", "energy_above_hull_meV_per_atom": 0, "magnetic_order": "none"}, "notes_on_the_results": {"notes": ["No conductivity was calculated, since the Boltzmann equation needs every phonon to be real.", "There are imaginary modes at 3 of the 8 wavevectors that were calculated. The lowest calculated mode is 56i cm⁻¹ at the zone-boundary point q = (1, 0, 0). It has 100% of its kinetic energy on O. O moves furthest. So the crystal would distort at 0 K, unless zero-point motion prevents it. Heat can make such a structure stable, which harmonic phonons can't show."]}, "run_times": {"this_property": ["Our DFT code, r²SCAN single point, 11 runs (8 atoms, 256 k-points): 9 to 19 s each on 4 vCPUs (AMD EPYC), summing to 3.2 min.", "Our DFT code, r²SCAN single point, 42 runs: from 10 s (16 atoms, 128 k-points) to 32 s (32 atoms, 64 k-points) on 16 vCPUs (AMD EPYC), summing to 12 min.", "Our DFT code, r²SCAN DFPT permittivity and Born charges with their ground state (8 atoms, 128 k-points, further k-points of its own for the field's response): 20 s on 16 vCPUs (AMD EPYC).", "phonopy, phonon spectrum and thermal properties from given force constants (8 atoms): 2 s on 4 vCPUs (AMD EPYC).", "phonopy, phonon density of states from given force constants (8 atoms): 2 s on 4 vCPUs (AMD EPYC).", "Together these used 3.4 vCPU-hours."]}}